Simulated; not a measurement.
{"formula": "Y4MgS7", "space_group": "Cm", "property": "large polarons", "method": {"name": "r²SCAN, by Fröhlich's model and Feynman's solution of it, from the band masses, the Born charges and the vibrations at Γ", "program": "dft", "known_error": "In our tests on six simple semiconductors and halides, the electrons' coupling lay within 20% of the value that follows from measurements in five (listed by Devreese, arXiv:cond-mat/0004497) and was half of it in CuCl (whose measured phonon we took from memory), and holes, edges of d or f bands and compounds of Pb, Bi or Po weren't tested."}, "notes": ["Masses are in electron masses, at the polar phonons' energy from each band edge, and α is the Fröhlich coupling. The model leaves out short-range forces, which can trap a carrier whatever its α.", "Here k is in the reciprocal vectors of the cell that is given.", "The remaining notes are on the crystal's structure and ground state.", "The gap in r²SCAN is typically 20 to 30% too narrow, by our tests."], "caution": "Some of these results are doubtful; see the notes after them.", "structure": {"cell": {"a": 12.589, "b": 3.804, "c": 11.485, "beta": 105.22}, "sites": [["Y", "2a", 0, 0, 0], ["Y", "2a", 0.1176, 0, 0.4375], ["Y", "2a", 0.307, 0, 0.2018], ["Y", "2a", 0.6929, 0, 0.7961], ["Mg", "2a", 0.89, 0, 0.5844], ["S", "2a", 0.0378, 0, 0.7831], ["S", "2a", 0.2718, 0, 0.6515], ["S", "2a", 0.3394, 0, 0.953], ["S", "2a", 0.5048, 0, 0.516], ["S", "2a", 0.6602, 0, 0.0577], ["S", "2a", 0.7479, 0, 0.366], ["S", "2a", 0.9636, 0, 0.2211]], "relaxed_in": "r²SCAN", "starting_structure": "a calculated one from the Materials Project"}, "values": {"electron_frohlich_coupling": 2.43, "electron_polaron_binding_meV": 69, "electron_polaron_mass_m_e": 1.0, "hole_frohlich_coupling": 2.49, "hole_polaron_binding_meV": 76, "hole_polaron_mass_m_e": 1.5, "mean_longitudinal_polar_phonon_meV": 28}, "ground_state": {"method": "r²SCAN", "program": "dft", "energy_above_hull_meV_per_atom": 24, "magnetic_order": "none"}, "notes_on_the_results": {"notes": ["ε∞ is 6.23 and ε₀ is 27.3, and 1/ε∞ − 1/ε₀, as a mean over directions, is 0.120. The longitudinal polar modes that screen most lie between 6 and 45 meV. One mean stands for them only roughly.", "Electrons, at the zone-boundary point k = (1, 0, 0): the conductivity mass is 0.60, and α uses ⟨√m⟩² = 0.69. Summed over the polar modes, α is 2.43, and with a mean phonon of 28 meV the length √(ħ/2mω) is 14.2 Å. The polaron is bound by 69.4 meV, and its mass is 1.0. With the band's anisotropy, the coupling is taken to add to the polaron's mass as α = 2.76 would in a round band. By direction and band, the masses run from about 0.33 to 2.2 or more, so one mass stands for them only roughly.", "Holes, at Γ: the conductivity mass is 0.68, and α uses ⟨√m⟩² = 0.86. Summed over the polar modes, α is 2.49, and with a mean phonon of 30 meV the length √(ħ/2mω) is 12.3 Å. The polaron is bound by 76.4 meV, and its mass is 1.5. With the band's anisotropy, the coupling is taken to add to the polaron's mass as α = 3.50 would in a round band. By direction and band, the masses run from about 0.30 to 2.3 or more, so one mass stands for them only roughly.", "With so narrow a calculated gap, ε∞ and a light band's mass can be far off, and the polarons' values with them."]}, "run_times": {"this_property": ["r²SCAN DFPT Γ-point phonons, permittivity and Born charges with their ground state (12 atoms, 80 k-points, 240-point k-mesh for the density and further k-points of its own for the field's response): 52 s on 16 vCPUs (AMD EPYC).", "r²SCAN DFPT Γ-point phonons with their ground state (12 atoms, 225 k-points): 1.9 min on 16 vCPUs (Intel Xeon).", "r²SCAN single point with band energies, 2 runs (12 atoms, 36 k-points, bands at 105 k-points): 9 s each on 16 vCPUs (AMD EPYC).", "Together these used 50 vCPU-minutes."]}}